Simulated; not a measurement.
{"formula": "SnGeO4", "space_group": "Cmmm", "property": "pair of antisites", "of": {"defect": "Ge and Sn on each other's sites", "charge": 0}, "method": {"name": "r²SCAN supercell, relaxed in a fixed cell", "program": "dft", "known_error": "It wasn't checked against measurement; in seven tests a larger cell changed it by up to 0.34 eV, and may change it by more where the two atoms aren't neighbours or leave their sites."}, "notes": ["Two nearby atoms of unlike elements, from among Ge and Sn, were exchanged in a supercell of 96 atoms that repeats every 11.0 Å, and all atoms were relaxed in the fixed cell.", "Only the neutral defect was calculated, though in a crystal with a gap a charged one may cost less.", "The values leave out spin–orbit coupling.", "The remaining notes are on the crystal's structure and ground state.", "The gap of an oxide of Zn, Cd, In or tetravalent Sn in r²SCAN is often half the real one."], "caution": "Some of these results are doubtful; see the notes after them.", "structure": {"cell": {"a": 6.428, "b": 6.545, "c": 3.043}, "sites": [["Sn", "2a", 0, 0, 0], ["Ge", "2c", 0.5, 0, 0.5], ["O", "4h", 0.2084, 0, 0.5], ["O", "4i", 0, 0.3166, 0]], "relaxed_in": "r²SCAN", "starting_structure": "a calculated one from the Open Quantum Materials Database"}, "values": {"energy_to_exchange_two_nearby_atoms_eV": -0.13}, "ground_state": {"method": "r²SCAN", "program": "dft", "energy_above_hull_meV_per_atom": 51, "magnetic_order": "none"}, "notes_on_the_results": {"notes": ["The cheapest pair is Ge–Sn (3.56 Å), whose exchange takes −0.13 eV. Since that is below zero, the crystal is lower with some atoms exchanged than in this order.", "The mean distance to the atoms that were nearest to each site goes from 1.92 to 2.04 Å with Sn on Ge's site (6 O) and from 2.04 to 1.92 Å with Ge on Sn's site (6 O).", "The crystal's gap in r²SCAN is 1.83 eV, and the swap leaves no level deep in it, and no free electrons or holes.", "A learned potential (PET-OMat) gave DFT its first guesses, and found no other low minimum by pushing the atoms around this pair, leaving aside any in which it goes back. Also relaxed: Ge–Sn (3.61 Å), 0.06 eV higher."]}, "run_times": {"this_property": ["The learned potential PET-OMat, relaxations of a supercell with an antisite pair (96 atoms, 2 defect positions): 47 s on 16 vCPUs (AMD EPYC).", "r²SCAN relaxation in a fixed cell, 3 runs (96 atoms, 8 k-points): from 34 s (4 steps) to 38 s (5 steps) on 16 vCPUs (AMD EPYC), summing to 1.8 min.", "r²SCAN single point, 6 runs (96 atoms): from 44 s (8 k-points, spin-polarised) to 56 s (16 k-points) on 16 vCPUs (AMD EPYC), summing to 4.8 min.", "r²SCAN single point, 2 runs (6 atoms): 4 s (128 k-points) and 8 s (256 k-points) on 4 vCPUs.", "Together these used 2.0 vCPU-hours.", "Its runs, timed or not, include those on the perfect crystal."]}}